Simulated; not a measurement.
{"material": "Co2PdTa4Se12", "space_group": "C2/m (12)", "method": "Plane-wave PAW DFT in our DFT code, on a perfect, fully ordered crystal, which may really be disordered, or stable only at another pressure or temperature. The main method, r²SCAN, relaxed it at 0 K within its space group, and searched its primitive cell for a lower electronic or magnetic state. Its Fermi surface is in r²SCAN, PBEsol, LAK (the meta-GGA of Lebeda, Aschebrock and Kümmel), HSE06 and r²SCAN with spin–orbit coupling, all from that structure and any moments, with no further search. Spin–orbit coupling is left out unless it's named. The interpolated bands were cut into sheets at a row of energies, for a thermal mean at 295 K, and Chambers's formula was summed over the electrons' semiclassical orbits on them, without magnetic breakdown. Except in any section on phonons, the scattering isn't calculated. Every state is assumed to have either the same mean free path λ or the same relaxation time, whose size then cancels from the weak-field Hall coefficient. In r²SCAN with spin–orbit coupling the sheets are the program's coarser ones, since the run with the usual ones failed. The Hall tensors for assumed scattering in r²SCAN, PBEsol, LAK, HSE06 and r²SCAN with spin–orbit coupling, at 295 and 0 K, and any bands' parts of them, come instead from further runs, in which our own code summed the weak-field limit of Chambers's formula over the sheets' triangles, with no orbits. Those sheets were cut at the usual accuracy.", "definitions": "The Hall tensor R is that of E = (R B) × J, and is negative for electrons. Its mean is a third of its trace. The Hall density is 1/|eR|, from that mean, and counts the carriers only for a single round pocket. ρλ is the resistivity times an equal path, and its mean is that of the mean conductivity. The Hall mobility is the size of the mean R over the mean resistivity, so in an anisotropic metal it mixes directions. It's left out where the anisotropy is extreme, or puts it above the mobility for every choice of axes. The ballistic conductance is per area of the named plane. x lies along a, y in the plane of a and b, and z at right angles to both.", "tests": "Our tests, as shares of a Hall tensor's largest component (or of 0.5e-10 m³/C, if that is more), for assumed scattering: in the main method, finer meshes and sheets moved about 4,000 metals' tensors at 0 K by a median 0.3%, about one in 100 by over 10%, and the worst by 56%. Our own sum over the triangles stands in for the orbits where the usual sheets failed, where ρλ differs over tenfold between directions, or where the tensors at 0 and 295 K lie very far apart. In PBEsol, VASP with BoltzTraP2 repeated 131 cells of up to 8 atoms within a median 2.5% for equal paths and 5% for equal times, though a tenth were over about 20% off, and the worst 73%. The finer settings moved the mean transverse magnetoresistance at 100 T nm by a median 0.3% of itself and up to 20%, where it's over 0.001%. HSE06's k-mesh is twice as coarse as the others', and neither it nor the phonons' meshes were tested.", "lab_check": "Our Hall coefficients missed their lab check, which was fixed beforehand for equal paths. In 15 nonmagnetic compounds at room temperature, two of them silicides and none an aluminide, the main method's differed from the measured ones by a median 59%, with one sign wrong, and 5 of 14 elements' signs were wrong too. For equal times the compounds' differed by 57%, with no sign wrong. With the phonons' own scattering they differed by 39%, with no sign wrong, in the 14 that gave a value. Most of the measurements are of films or were read off figures, and three doubtful ones were left out. Other studies of three of our worst misses, which we looked for only afterwards, differ from those used by up to tenfold and lie nearer to ours, so these figures may overstate our errors up to twofold.", "doubts": ["Dispersion may matter to its structure, and was left out, so any weakly bound layers or chains may lie too far apart.", "Some of these results are doubtful; see the notes after them."], "with_the_phonons'_scattering": "Its phonons weren't calculated, so its stability is unchecked too.", "Hall_coefficient_at_295_K_for_assumed_scattering_1e-10_m3_C": {"r²SCAN": {"equal_mean_free_paths": {"xx": 219.0, "xz": -5.27, "yy": -400.0, "zx": 0.252, "zz": -130.0, "mean": -104.0}, "equal_relaxation_times": {"xx": 57.0, "xz": 18.5, "yy": -619.0, "zx": 1.16, "zz": -87.4, "mean": -216.0}}, "PBEsol": {"equal_mean_free_paths": {"xx": 242.0, "xz": 2.54, "yy": -577.0, "zx": -0.701, "zz": -96.3, "mean": -144.0}, "equal_relaxation_times": {"xx": 75.3, "xz": 29.9, "yy": -604.0, "zx": 2.45, "zz": -59.9, "mean": -196.0}}, "LAK": {"equal_mean_free_paths": {"xx": 151.0, "xz": 3.21, "yy": -360.0, "zx": 0.697, "zz": -113.0, "mean": -107.0}, "equal_relaxation_times": {"xx": 21.5, "xz": 5.33, "yy": -628.0, "zx": 0.526, "zz": -84.6, "mean": -230.0}}, "HSE06": {"equal_mean_free_paths": {"xx": 127.0, "xz": 6.54, "yy": -428.0, "zx": 0.008, "zz": -129.0, "mean": -143.0}, "equal_relaxation_times": {"xx": 5.58, "xz": 0.442, "yy": -717.0, "zx": -0.071, "zz": -97.7, "mean": -270.0}}, "r²SCAN with spin–orbit coupling": {"equal_mean_free_paths": {"xx": 56.3, "xz": 16.8, "yy": -472.0, "zx": 0.59, "zz": -122.0, "mean": -179.0}, "equal_relaxation_times": {"xx": 46.7, "xz": 27.4, "yy": -679.0, "zx": 1.22, "zz": -62.3, "mean": -231.0}}}, "its_mean_for_equal_paths": {"sign": "All 5 methods with a value have it negative, though they share that assumption.", "range_across_methods_1e-10_m3_C": 75.0, "as_percent_of_their_mean_size": 55.0}, "from_that_mean": {"r²SCAN": {"sign": "as of electrons", "Hall_density_1e22_per_cm3": 0.0602, "Hall_density_per_atom": 0.0136}, "PBEsol": {"sign": "as of electrons", "Hall_density_1e22_per_cm3": 0.0435, "Hall_density_per_atom": 0.00979}, "LAK": {"sign": "as of electrons", "Hall_density_1e22_per_cm3": 0.0582, "Hall_density_per_atom": 0.0131}, "HSE06": {"sign": "as of electrons", "Hall_density_1e22_per_cm3": 0.0436, "Hall_density_per_atom": 0.00981}, "r²SCAN with spin–orbit coupling": {"sign": "as of electrons", "Hall_density_1e22_per_cm3": 0.0348, "Hall_density_per_atom": 0.00784}}, "by_band_in_r²SCAN_for_equal_paths": {"about": "The bands near the Fermi level, upwards in energy, but for those with next to no part. Two that a screw axis sticks together on a face of the zone count as one.", "bands": [{"percent_of_the_conductivity": 0.0, "part_of_the_mean_Hall_coefficient_1e-10_m3_C": 0.023}, {"percent_of_the_conductivity": 0.0, "part_of_the_mean_Hall_coefficient_1e-10_m3_C": 0.499}, {"percent_of_the_conductivity": 43.4, "part_of_the_mean_Hall_coefficient_1e-10_m3_C": 128.0}, {"percent_of_the_conductivity": 56.6, "part_of_the_mean_Hall_coefficient_1e-10_m3_C": -232.0}, {"percent_of_the_conductivity": 0.0, "part_of_the_mean_Hall_coefficient_1e-10_m3_C": -0.052}]}, "magnetoresistance": {"about": "The rise of the resistivity in a field, in % and to no finer than 0.001, for equal paths. It depends only on the field times the path. A mean is over fields and currents along x, y and z. These values have no lab check.", "transverse_mean": {"r²SCAN": {"100 T nm": 5.7, "1000 T nm": 170.0}, "PBEsol": {"100 T nm": 5.3, "1000 T nm": 160.0}, "LAK": {"100 T nm": 6.1, "1000 T nm": 160.0}, "HSE06": {"100 T nm": 6.3, "1000 T nm": 200.0}, "r²SCAN with spin–orbit coupling": {"100 T nm": 5.4, "1000 T nm": 160.0}}, "longitudinal_mean": {"r²SCAN": {"100 T nm": 2.7, "1000 T nm": 46.0}, "PBEsol": {"100 T nm": 2.8, "1000 T nm": 51.0}, "LAK": {"100 T nm": 2.7, "1000 T nm": 40.0}, "HSE06": {"100 T nm": 2.1, "1000 T nm": 38.0}, "r²SCAN with spin–orbit coupling": {"100 T nm": 2.6, "1000 T nm": 48.0}}, "in_r²SCAN_at_100_T_nm": {"field along x": {"current along x": 0.8, "current along y": 0.5, "current along z": 9.2}, "field along y": {"current along x": 0.12, "current along y": 0.052, "current along z": 1.6}, "field along z": {"current along x": 16.0, "current along y": 7.0, "current along z": 7.2}}}, "Fermi_surface": {"r²SCAN": {"rho_lambda_1e-16_ohm_m2": {"xx": 721.0, "xz": -20.9, "yy": 61.7, "zx": -20.9, "zz": 23300.0, "mean": 170.0}, "mean_speed_1e5_m_s": 5.17, "ballistic_conductance_1e15_S_m2": {"(001)": 0.00272, "(100)": 0.0139, "(010)": 0.0835, "(110)": 0.0808, "(101)": 0.0101, "(011)": 0.0821, "(111)": 0.0783}}, "PBEsol": {"rho_lambda_1e-16_ohm_m2": {"xx": 599.0, "xz": 24.4, "yy": 64.0, "zx": 24.4, "zz": 8990.0, "mean": 172.0}, "mean_speed_1e5_m_s": 4.66, "ballistic_conductance_1e15_S_m2": {"(001)": 0.0044, "(100)": 0.0161, "(010)": 0.0812, "(110)": 0.0786, "(101)": 0.0119, "(011)": 0.0798, "(111)": 0.0761}}, "LAK": {"rho_lambda_1e-16_ohm_m2": {"xx": 760.0, "xz": -61.3, "yy": 64.0, "zx": -61.3, "zz": 30700.0, "mean": 177.0}, "mean_speed_1e5_m_s": 4.96, "ballistic_conductance_1e15_S_m2": {"(001)": 0.00221, "(100)": 0.0135, "(010)": 0.0805, "(110)": 0.0779, "(101)": 0.0098, "(011)": 0.0791, "(111)": 0.0754}}, "HSE06": {"rho_lambda_1e-16_ohm_m2": {"xx": 808.0, "xz": 33.1, "yy": 64.1, "zx": 33.1, "zz": 70800.0, "mean": 178.0}, "mean_speed_1e5_m_s": 5.82, "ballistic_conductance_1e15_S_m2": {"(001)": 0.0014, "(100)": 0.0127, "(010)": 0.0801, "(110)": 0.0775, "(101)": 0.00913, "(011)": 0.0787, "(111)": 0.0751}}, "r²SCAN with spin–orbit coupling": {"rho_lambda_1e-16_ohm_m2": {"xx": 714.0, "xz": -0.527, "yy": 68.3, "zx": -0.527, "zz": 25800.0, "mean": 187.0}, "mean_speed_1e5_m_s": 4.63, "ballistic_conductance_1e15_S_m2": {"(001)": 0.00241, "(100)": 0.0133, "(010)": 0.0755, "(110)": 0.0731, "(101)": 0.0096, "(011)": 0.0742, "(111)": 0.0708}}}, "at_0_K": {"Hall_coefficient_1e-10_m3_C": {"r²SCAN": {"equal_mean_free_paths": {"xx": 121.0, "xz": -6.01, "yy": -223.0, "zx": 0.05, "zz": -142.0, "mean": -81.5}, "equal_relaxation_times": {"xx": 34.4, "xz": 28.2, "yy": -636.0, "zx": 1.39, "zz": -118.0, "mean": -240.0}}, "PBEsol": {"equal_mean_free_paths": {"xx": 70.6, "xz": 6.69, "yy": -392.0, "zx": -0.129, "zz": -127.0, "mean": -149.0}, "equal_relaxation_times": {"xx": 59.1, "xz": 37.4, "yy": -675.0, "zx": 2.84, "zz": -87.1, "mean": -234.0}}, "LAK": {"equal_mean_free_paths": {"xx": 160.0, "xz": -14.3, "yy": -191.0, "zx": 0.192, "zz": -149.0, "mean": -60.1}, "equal_relaxation_times": {"xx": 16.6, "xz": 18.8, "yy": -618.0, "zx": 0.983, "zz": -119.0, "mean": -240.0}}, "HSE06": {"equal_mean_free_paths": {"xx": 48.7, "xz": 7.52, "yy": -328.0, "zx": -0.037, "zz": -160.0, "mean": -147.0}, "equal_relaxation_times": {"xx": -11.2, "xz": 14.5, "yy": -742.0, "zx": 0.147, "zz": -124.0, "mean": -292.0}}, "r²SCAN with spin–orbit coupling": {"equal_mean_free_paths": {"xx": 49.3, "xz": -5.59, "yy": -266.0, "zx": 0.014, "zz": -154.0, "mean": -123.0}, "equal_relaxation_times": {"xx": 26.6, "xz": 24.0, "yy": -705.0, "zx": 1.05, "zz": -99.2, "mean": -259.0}}}, "largest_change_of_a_component_with_finer_meshes_and_sheets_in_r²SCAN": {"equal_mean_free_paths": {"1e-10_m3_C": 1.7, "percent_of_the_largest_component": 0.8}, "equal_relaxation_times": {"1e-10_m3_C": 1.7, "percent_of_the_largest_component": 0.3}}}, "copper_calculated_likewise": {"Hall_coefficient_at_295_K_1e-10_m3_C": {"with_the_phonons'_scattering": {"r²SCAN": -0.399, "PBEsol": -0.389, "RPBE": -0.477}, "equal_mean_free_paths": {"r²SCAN": -0.357, "PBEsol": -0.358, "LAK": -0.35, "HSE06": -0.375}, "equal_relaxation_times": {"r²SCAN": -0.452, "PBEsol": -0.453, "LAK": -0.444, "HSE06": -0.472}}, "transverse_magnetoresistance_at_100_T_nm_percent": {"r²SCAN": 0.027, "PBEsol": 0.027, "LAK": 0.027, "HSE06": 0.028}}, "structure_in_r²SCAN": {"conventional_cell": {"lengths_A": [13.6697, 3.431, 19.5168], "angles_deg": [90.0, 110.85, 90.0]}, "primitive_vectors_A": [[6.8348, -1.7155, 0.0], [6.8348, 1.7155, 0.0], [-6.9478, 0.0, 18.2383]], "fractional_sites": [["Co", 0.2315, 0.2315, 0.2849], ["Co", 0.7685, 0.7685, 0.7151], ["Pd", 0.0, 0.0, 0.0], ["Ta", 0.2542, 0.2542, 0.5933], ["Ta", 0.7458, 0.7458, 0.4067], ["Ta", 0.3742, 0.3742, 0.8482], ["Ta", 0.6258, 0.6258, 0.1518], ["Se", 0.0272, 0.0272, 0.8825], ["Se", 0.9728, 0.9728, 0.1175], ["Se", 0.1349, 0.1349, 0.4487], ["Se", 0.8651, 0.8651, 0.5513], ["Se", 0.1878, 0.1878, 0.0757], ["Se", 0.8122, 0.8122, 0.9243], ["Se", 0.1881, 0.1881, 0.7611], ["Se", 0.8119, 0.8119, 0.2389], ["Se", 0.3766, 0.3766, 0.397], ["Se", 0.6234, 0.6234, 0.603], ["Se", 0.3944, 0.3944, 0.7193], ["Se", 0.6056, 0.6056, 0.2807]]}, "notes_on_the_results": {"doubts": ["In r²SCAN, PBEsol, LAK, HSE06 and r²SCAN with spin–orbit coupling its Fermi surface is small, so a slight shift of its bands or slight doping could change these values greatly.", "In HSE06 the program found a gap on its coarse mesh, and warned that it may be false.", "In r²SCAN its ρλ differs 380-fold between directions, so a polycrystal's Hall coefficient can lie far from this mean.", "In r²SCAN, PBEsol, LAK, HSE06 and r²SCAN with spin–orbit coupling it conducts so poorly in some direction that the Hall components with the current or the Hall voltage along it, and so their mean, may be numerically unsure."]}, "run_times": ["relaxation of the crystal in our DFT code, with no result as it ran out of memory: 982 s on 32 vCPUs (Intel Xeon).", "r²SCAN relaxation of the crystal, with a search for lower electronic states, in our DFT code (19 atoms): 289 s on one H100.", "r²SCAN Fermi sheets at 295 K, with their orbits in a magnetic field, in our DFT code (19 atoms): 440 s on 16 vCPUs (Intel Xeon).", "r²SCAN Fermi sheets at 0 K, with their orbits in a magnetic field, in our DFT code, 2 runs (19 atoms): 264 to 892 s each on 16 vCPUs (Intel Xeon).", "PBEsol Fermi sheets at 295 K, with their orbits in a magnetic field, in our DFT code (19 atoms): 501 s on 16 vCPUs (Intel Xeon).", "PBEsol Fermi sheets at 0 K, with their orbits in a magnetic field, in our DFT code (19 atoms): 349 s on 16 vCPUs (Intel Xeon).", "LAK Fermi sheets at 295 K, with their orbits in a magnetic field, in our DFT code (19 atoms): 402 s on 16 vCPUs (AMD EPYC).", "LAK Fermi sheets at 0 K, with their orbits in a magnetic field, in our DFT code (19 atoms): 176 s on 16 vCPUs (AMD EPYC).", "HSE06 Fermi sheets at 295 K, with their orbits in a magnetic field, in our DFT code (19 atoms): 1,497 s on 16 vCPUs (Intel Xeon).", "HSE06 Fermi sheets at 0 K, with their orbits in a magnetic field, in our DFT code (19 atoms): 1,220 s on 16 vCPUs (Intel Xeon).", "r²SCAN with spin–orbit coupling Fermi sheets at 295 K, with their orbits in a magnetic field, in our DFT code, in which at least one calculation stopped for want of memory, 2 runs: 477 to 562 s each on 16 vCPUs (AMD EPYC, Intel Xeon).", "r²SCAN with spin–orbit coupling Fermi sheets at 295 K, with their orbits in a magnetic field, in our DFT code, in which at least one calculation stopped for want of memory: 228 s on 32 vCPUs (AMD EPYC).", "r²SCAN with spin–orbit coupling Fermi sheets at 295 K, with their orbits in a magnetic field, in our DFT code (19 atoms): 280 s on 32 vCPUs (AMD EPYC).", "r²SCAN with spin–orbit coupling Fermi sheets at 0 K, with their orbits in a magnetic field, in our DFT code, in which at least one calculation stopped for want of memory: 547 s on 16 vCPUs (AMD EPYC 9755).", "r²SCAN with spin–orbit coupling Fermi sheets at 0 K, with their orbits in a magnetic field, in our DFT code, in which at least one calculation stopped for want of memory: 540 s on 32 vCPUs (Intel Xeon).", "r²SCAN with spin–orbit coupling Fermi sheets at 0 K, with their orbits in a magnetic field, in our DFT code (19 atoms): 395 s on 32 vCPUs (AMD EPYC).", "r²SCAN Fermi sheets at 295 K, for the sum over their triangles, in our DFT code (19 atoms): 748 s on 16 vCPUs (AMD EPYC).", "PBEsol Fermi sheets at 295 K, for the sum over their triangles, in our DFT code (19 atoms): 1,413 s on 16 vCPUs (Intel Xeon).", "LAK Fermi sheets at 295 K, for the sum over their triangles, in our DFT code (19 atoms): 1,552 s on 16 vCPUs (Intel Xeon).", "HSE06 Fermi sheets at 295 K, for the sum over their triangles, in our DFT code (19 atoms): 5,232 s on 16 vCPUs (Intel Xeon).", "r²SCAN with spin–orbit coupling Fermi sheets at 295 K, for the sum over their triangles, in our DFT code, in which at least one calculation stopped for want of memory: 504 s on 16 vCPUs (Intel Xeon).", "r²SCAN with spin–orbit coupling Fermi sheets at 295 K, for the sum over their triangles, in our DFT code, in which at least one calculation stopped for want of memory: 263 s on 32 vCPUs (AMD EPYC).", "r²SCAN with spin–orbit coupling Fermi sheets at 295 K, for the sum over their triangles, in our DFT code (19 atoms): 1,657 s on 32 vCPUs (AMD EPYC).", "r²SCAN Fermi sheets at 0 K, for the sum over their triangles, in our DFT code (19 atoms): 349 s on 16 vCPUs (AMD EPYC)."]}